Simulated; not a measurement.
{"formula": "Sc2Ir5B2P", "space_group": "P4/mbm", "property": "orbital make-up of the electronic states", "method": {"name": "r²SCAN, with Löwdin's projections of the states", "program": "our DFT code", "known_error": "In our tests on 61 crystals, our DFT code and VASP agreed within 0.05 eV on a centre and 1 point on a share nine times in ten, but another choice of orbitals often changes a share by 10 to 60% of itself, and typically moves a centre by 0.1 eV, or by 0.3 for an early metal's d and 0.7 for a metal's p."}, "notes": ["Our DFT code projects the states on free atoms' orbitals, made orthogonal by Löwdin's method, and our own script averages over energy, so counts and shares are approximate.", "A shell's centre is the mean energy of the middle 80% of its filled states, over all its element's atoms, and its marks are the means around their 10% and 90% points. Its count includes its share of the bonds, so a formally empty shell has one too.", "Energies are from the Fermi level, and states are counted down to −12 eV, or −17 for Sc 3d, B 2p and P 3p. A shell may have gaps between its marks, so its centre is a mean and needn't be a level. Weight in a distant band can pull a mark far out, and the centre too.", "Densities of states are of both spins, and are converged to about 5%, except beside narrow peaks and in dips. Those at the Fermi level are averaged over about 0.1 eV, so beside a steep edge they take in its tail.", "The rest of the states lies in shells that aren't named, such as most elements' outer s, or in no orbital, as between the atoms. Most metals' empty p shells aren't projected on, so their neighbours' counts and shares take in part of that weight.", "The d shell of Sc is wide enough to take in part of the neighbours' states, so its weight in the filled states and at the Fermi level can be too high.", "These states are calculated without spin–orbit coupling, which would split Ir 5d."], "values": {"filled_shells": {"Sc 3d": {"electrons_per_atom": 1.8, "centre_eV": -3.53, "lower_mark_eV": -7.3, "upper_mark_eV": -1.0}, "Ir 5d": {"electrons_per_atom": 7.9, "centre_eV": -3.94, "lower_mark_eV": -6.8, "upper_mark_eV": -1.6}, "B 2p": {"electrons_per_atom": 2.6, "centre_eV": -5.51, "lower_mark_eV": -8.1, "upper_mark_eV": -2.1}, "P 3p": {"electrons_per_atom": 3.5, "centre_eV": -5.87, "lower_mark_eV": -8.3, "upper_mark_eV": -2.1}}, "states_at_the_fermi_level_per_eV_per_atom": 0.21, "mean_states_per_eV_per_atom_in_ranges_from_the_fermi_level": {"−1.5 to 0 eV": 0.33, "−0.3 to 0 eV": 0.22, "0 to 0.3 eV": 0.24, "0 to 1.5 eV": 0.5}, "shares_at_the_fermi_level_percent": {"Ir 5d": 54, "Sc 3d": 12, "B 2p": 8, "P 3p": 7, "the rest": 19}, "states_at_the_fermi_level_per_eV_per_atom_of_its_element": {"Sc 3d": 0.13, "Ir 5d": 0.22, "B 2p": 0.079, "P 3p": 0.14}}, "structure": {"cell": {"a": 9.119, "c": 3.161}, "sites": [["Sc", "4g", 0.1747, 0.6747, 0], ["Ir", "2c", 0, 0.5, 0.5], ["Ir", "8j", 0.0712, 0.212, 0.5], ["B", "4g", 0.3755, 0.8755, 0], ["P", "2a", 0, 0, 0]], "relaxed_in": "r²SCAN", "starting_structure": "a calculated one from the Alexandria database"}, "ground_state": {"method": "r²SCAN", "program": "our DFT code", "energy_above_hull_meV_per_atom": 70, "magnetic_order": "none"}, "notes_on_the_results": {"notes": ["Within 1.5 eV of the Fermi level the density of states, per eV and atom and averaged over about 0.1 eV, is highest (0.82) at +1.40 eV. Within 1.5 eV of the Fermi level it is lowest (0.21) at the Fermi level."]}, "run_times": {"this_property": ["Our DFT code, r²SCAN single point with density of states (20 atoms, 176 k-points, 1,344-point k-mesh for the density of states): 51 s on 16 vCPUs (Intel Xeon)."]}}